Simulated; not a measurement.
{"formula": "Ti5CrGa2", "space_group": "P-4m2", "property": "Bader charges", "method": {"name": "r²SCAN, with Bader's analysis of the density", "program": "our DFT code", "known_error": "In our tests on over 100 crystals, our DFT code's and VASP's mean charges of an element differed by 0.01 e in the median, and by about 0.3 e at most, in perchlorates, where our DFT code's match a calculation with all the electrons."}, "notes": ["Sites are numbered by element in the order of the structure's list, and are given only where an element's atoms differ by 0.05 e or more.", "A Bader charge is not an oxidation state: in a salt it's usually smaller, and in an alloy it also counts how the atoms share the space.", "Our own script averages the atoms' charges, and gives any maximum of the density on a bond between two like atoms of a non-metal or metalloid to those atoms.", "Electrons between the atoms, as in an electride, count as an atom's unless the density has a maximum there.", "The remaining notes are on the crystal's structure and ground state.", "r²SCAN puts the magnetic metals Cr, Fe and Co too low in energy beside many of their compounds, so one that has been made can seem unstable, most of all where that element is among its competing phases.", "r²SCAN can give a metal moments that are too large, or that the real one lacks, and can choose the wrong order."], "caution": "The crystal's structure or ground state is in some doubt; see the notes after the results.", "values": {"mean_charges_e": {"Ti": 0.72, "Cr": -0.34, "Ga": -1.63}, "charges_of_unlike_sites_e": {"Ti1": 0.84, "Ti2": 0.69}, "mean_basin_volumes_Å3": {"Ti": 13.1, "Cr": 16.9, "Ga": 22.1}}, "structure": {"cell": {"a": 5.014, "c": 5.047}, "sites": [["Ti", "1a", 0, 0, 0], ["Ti", "4k", 0.2485, 0.5, 0.2554], ["Cr", "1d", 0, 0, 0.5], ["Ga", "2g", 0, 0.5, 0.7502]], "relaxed_in": "r²SCAN", "starting_structure": "a calculated one from the Open Quantum Materials Database"}, "ground_state": {"method": "r²SCAN", "program": "our DFT code", "energy_above_hull_meV_per_atom": 63, "magnetic_order": "antiferromagnetic"}, "notes_on_the_results": {"notes": ["The remaining notes are on the crystal's structure and ground state.", "In its magnetic order, a distortion strains the crystal by up to 1.0%, which is averaged out in the structure that is given."]}, "run_times": {"this_property": ["Our DFT code, r²SCAN single point with Bader charges (16 atoms, 392 k-points, spin-polarised): 2.4 min on 16 vCPUs (Intel Xeon)."]}}